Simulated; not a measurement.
{"property": "formation energy and charge levels of a defect in a 2D semiconductor or insulator", "host": "monolayer WTe₂ (2H)", "formula": "WTe2", "defect": "Co on a site of W", "symbol": "Co_W", "series": ["Atoms on a site of W, in monolayer WTe₂, with what is put in changing", "Monolayers with Co on the site of a cation, with the host changing"], "method": "Plane-wave PAW DFT in our DFT code, on a free-standing monolayer that repeats only in its plane, with no symmetry and no vibrations. r²SCAN+rVV10 made 89 rough relaxations in a cell of 36 sites at one k-point, from different sites, remade bonds, random moves and net spins, and from the lowest neutral shapes among 120 relaxations in a learned potential. The search had no starts from the learned potential PET-MAD. In 3,051 other cases its starts gave a neutral form over 0.1 eV (4% of a typical gap) below the other first starts' in 1.0%, and such a form of another defect in 2.4%. That test covered only neutral states. r²SCAN+rVV10 relaxed the lowest few at each charge in the main cell of 108 sites at Γ, and HSE06, which has no dispersion here, relaxed the lowest few of those, and each charge's shape at the next. r²SCAN+rVV10 also tried HSE06's lowest. rev-vdW-DF2 relaxed only r²SCAN+rVV10's lowest, or failing that HSE06's. Each of these three functionals has its own lattice, which is held. Forces were brought under 0.025 eV/Å. The charges from −2 to +2 were tried. The screened hybrid is a single point on HSE06's structure. It is r²SCAN with a share of exact exchange that follows the sheet's calculated screening, from 5% at short range to 100% at long range. Spin–orbit coupling is only in the values that name it, which are single points with any moment along the normal. Each listed charge's lowest state in the main cell was tested by our DFT code's search for lower electronic states. A charged cell is corrected to a lone defect by our own form of the dielectric-slab correction (after Komsa and others, Phys. Rev. X 4, 031044), with r²SCAN+rVV10's static polarisabilities and the far atoms' potentials. The large cell has 243 sites.", "lab_check_and_known_error": "This kind missed its lab check for levels, sites and ionisation energies, and passed it for the type of doping. The levels were measured by tunnelling in Mo and W dichalcogenides on substrates, while these sheets are free, and are themselves uncertain by 0.1 to 0.35 eV. With spin–orbit shifts added, HSE06's one-electron levels missed 21 measured depths by 0.30 eV on average (14% of the gap, against a mark of 10%), mostly by being shallower, and ordered 87% of clearly different pairs rightly. Its charge transition levels missed 12 by 0.29 eV (15%), the screened hybrid's by 0.27 (14%), and both ordered only 55% rightly. HSE06 had the measured type of doping in 24 of 26 cases, and the site, shape or spin in 10 of 14, some of them measured on thicker crystals, and two hosts' ionisation energies missed by 3% on average. Before doubtful measurements were set aside those were 25 of 29, 10 of 15 and, for three hosts, 6%. No formation energy was checked against a measurement. In r²SCAN+rVV10, and mostly in Mo and W dichalcogenides, a cell about twice as large moved formation energies and levels by 0.02 eV on average (under 1% of the mean energy or gap), though a shallow carrier's can move by 0.2. In that functional VASP repeated 49 formation energies to 0.02 eV on average (0.7% of their mean size), and 99 levels to under 0.01 eV (0.3% of the gap). In 59 cases from across this kind, a search with three times the starts found an HSE06 state that was over 0.1 eV lower (4% of a typical gap) at 10 of 195 charges, by up to 0.85 eV, though at none in a Mo or W dichalcogenide.", "definitions": "A defect counts as named while its guests stay near their sites and no other atom leaves its own by most of a bond. Other defects of the same atoms, such as swaps, weren't searched in full. Charge transition levels are thermodynamic, between the lowest shapes and spins found at each charge, and include the weakly screened energy of charging a sheet in vacuum. Of the band gaps, only the screened hybrid's and G₀W₀'s have that energy too, so a level just beyond another method's edge (a negative depth) can be inside a free sheet's gap. The screened hybrid's depths can be a few tenths of an eV too large, as its gap is mostly wider than G₀W₀'s and lacks spin–orbit coupling. A substrate or a dielectric would narrow the gap, and make donors and acceptors shallower. A carrier spreads over the cell if its mean weight on the outer half of the atoms is over 60% of that on all. A charge that is only such a carrier isn't counted, and a method that doesn't hold a charge has no value for its levels. A defect that is positive at mid-gap acts as a donor, and one that is negative as an acceptor, while a neutral one may still be a deep trap. There two charges are given where a level lies within 0.1 eV, and a neutral defect's spread carrier counts as given up. The screening length is 2π times the in-plane polarisability. One-electron levels are Kohn–Sham eigenvalues above that method's valence band, aligned by the far atoms with no charge correction. They're among the ten bands on either side of the last filled one, less those that spread over the cell. Without spin or spin–orbit coupling each holds two electrons. HSE06's solid reservoirs have r²SCAN+rVV10's cells, which are scaled to its own minimum unless they hold layers, chains or molecules. In a limit that is rich in one of the host's elements, the monolayer sets the other's, and no further compound is considered. A method in which the monolayer is unstable against its elements has no such limits. Heights count from the bent sheet, and nearest atoms are in Å from the defect's middle, with z along the normal. Moments are Hirshfeld's. A small v is a vacancy.", "notes": ["This semiconducting 2H form of WTe₂ is metastable. In r²SCAN+rVV10 the 1T′ monolayer is 0.12 eV lower for each formula unit.", "The functionals differ over magnetic metals, and HSE06 suits them least, so formation energies from metallic Co are less sure, though the levels don't rest on that. In HSE06, r²SCAN+rVV10 and rev-vdW-DF2 that metal has 2.0, 1.7 and 1.6 μB, and a cohesion of 3.2, 4.9 and 5.2 eV an atom.", "Co_W(+1) is counted, in r²SCAN+rVV10 and the runs that start from it, with a net spin of 2 μB.", "Co_W(+1) has another spin within 0.05 eV in HSE06, so its spin is undecided.", "Co_W(+1) has opposed moments in HSE06, which favours them, so it may be a broken-symmetry stand-in for the true spin state. Its largest moment is 1.6 μB there, and 0.5 in r²SCAN+rVV10.", "Co_W(0) is counted, in r²SCAN+rVV10 and the runs that start from it, with a net spin of 1 μB.", "Co_W(0) has another spin within 0.05 eV in HSE06, so its spin is undecided.", "Co_W(-1) is counted, in r²SCAN+rVV10 and the runs that start from it, with a net spin of 0 μB.", "Co_W(-1) has another spin within 0.05 eV in HSE06, so its spin is undecided.", "Co_W(-2) has opposed moments in HSE06, which favours them, so it may be a broken-symmetry stand-in for the true spin state. Its largest moment is 1.6 μB there, and 0.8 in r²SCAN+rVV10.", "In HSE06 the level to the charge +2 lies well inside the valence band, and isn't listed."], "host_values": {"lattice_constants_Å": {"HSE06": [3.52], "r²SCAN+rVV10": [3.538], "rev-vdW-DF2": [3.541]}, "bonds_in_HSE06_Å": {"W–Te": [2.71]}, "band_gap_eV": {"HSE06": 1.53, "screened hybrid": 1.9, "r²SCAN+rVV10": 1.18, "rev-vdW-DF2": 1.1, "r²SCAN+rVV10 with spin–orbit coupling": 0.86, "G₀W₀ from r²SCAN, on HSE06's structure": 1.71}, "valence_band_from_the_vacuum_eV": {"HSE06": -5.0, "screened hybrid": -5.2, "r²SCAN+rVV10": -4.88, "rev-vdW-DF2": -4.9, "r²SCAN+rVV10 with spin–orbit coupling": -4.59}, "static_screening_length_in_r²SCAN+rVV10_Å": 61.4, "carriers_trapped_by_the_perfect_sheet": {"about": "In the same cells and methods, the sheet with no defect was searched for a pair of holes or of electrons that traps itself, from joined atoms and broken bonds, and in HSE06 for a single carrier, from a few distortions. A positive depth means that they are lower trapped than in the band, and a negative one that the state is metastable. No barrier to trapping was calculated, and none of this was checked against a measurement.", "states": [{"carriers": "an electron", "structure_in_HSE06": "No bond is made or broken. The largest moment is 0.49 μB, on W.", "transition": "(0/-1)", "below_the_conduction_band_eV": {"HSE06": -0.28, "screened hybrid": -0.08}}]}, "formation_energy_eV_per_formula_unit": {"HSE06": -0.39, "r²SCAN+rVV10": 0.01, "rev-vdW-DF2": 0.06}}, "formation_energy_when_neutral_eV": {"caution": "Some of these results are doubtful; see the notes after them.", "from hcp Co and bcc W": {"HSE06": 1.8, "r²SCAN+rVV10": 1.54, "rev-vdW-DF2": 1.28, "r²SCAN+rVV10 in the large cell": 1.57}, "on the two limits": "They are lower bounds, since a guest's own compounds with the host's elements may form first, which can raise them by several eV.", "W-rich, with Co from hcp Co": {"HSE06": 1.8}, "Te-rich, with Co from hcp Co": {"HSE06": 1.41}, "notes_on_the_results": {"caution": ["At the charge 0, r²SCAN+rVV10 has another shape or spin than HSE06, and rev-vdW-DF2 starts from that."]}}, "charge_with_the_Fermi_level_at_mid_gap": {"HSE06": "0", "screened hybrid": "0", "r²SCAN+rVV10": "0", "rev-vdW-DF2": "0"}, "charges_stable_within_the_gap": {"HSE06": [1, 0, -1], "screened hybrid": [1, 0, -1]}, "charge_transition_levels": [{"transition": "(+1/0)", "from_the_vacuum_eV": {"HSE06": -4.72, "screened hybrid": -4.71, "r²SCAN+rVV10": -4.71, "rev-vdW-DF2": -4.8, "r²SCAN+rVV10 with spin–orbit coupling": -4.66, "r²SCAN+rVV10 in the large cell": -4.7}, "above_the_valence_band_eV": {"HSE06": 0.27, "screened hybrid": 0.49, "r²SCAN+rVV10": 0.16, "rev-vdW-DF2": 0.09, "r²SCAN+rVV10 with spin–orbit coupling": -0.07, "r²SCAN+rVV10 in the large cell": 0.18}, "below_the_conduction_band_eV": {"HSE06": 1.25, "screened hybrid": 1.41, "r²SCAN+rVV10": 1.01, "rev-vdW-DF2": 1.0, "r²SCAN+rVV10 with spin–orbit coupling": 0.93, "r²SCAN+rVV10 in the large cell": 0.99}, "notes_on_the_results": {"caution": ["At the charge +1, r²SCAN+rVV10 has another shape or spin than HSE06, and rev-vdW-DF2 starts from that. At the charge 0, r²SCAN+rVV10 has another shape or spin than HSE06, and rev-vdW-DF2 starts from that."]}}, {"transition": "(0/-1)", "from_the_vacuum_eV": {"HSE06": -4.02, "screened hybrid": -3.98, "r²SCAN+rVV10": -4.02, "rev-vdW-DF2": -4.06, "r²SCAN+rVV10 with spin–orbit coupling": -3.98, "r²SCAN+rVV10 in the large cell": -4.03}, "above_the_valence_band_eV": {"HSE06": 0.98, "screened hybrid": 1.22, "r²SCAN+rVV10": 0.86, "rev-vdW-DF2": 0.84, "r²SCAN+rVV10 with spin–orbit coupling": 0.61, "r²SCAN+rVV10 in the large cell": 0.85}, "below_the_conduction_band_eV": {"HSE06": 0.55, "screened hybrid": 0.68, "r²SCAN+rVV10": 0.32, "rev-vdW-DF2": 0.26, "r²SCAN+rVV10 with spin–orbit coupling": 0.24, "r²SCAN+rVV10 in the large cell": 0.33}, "notes_on_the_results": {"caution": ["At the charge 0, r²SCAN+rVV10 has another shape or spin than HSE06, and rev-vdW-DF2 starts from that. At the charge -1, r²SCAN+rVV10 has another shape or spin than HSE06, and rev-vdW-DF2 starts from that."]}}, {"transition": "(-1/-2)", "from_the_vacuum_eV": {"HSE06": -3.31, "screened hybrid": -3.28, "r²SCAN+rVV10": -3.26, "rev-vdW-DF2": -3.19, "r²SCAN+rVV10 with spin–orbit coupling": -3.24, "r²SCAN+rVV10 in the large cell": -3.31}, "above_the_valence_band_eV": {"HSE06": 1.69, "screened hybrid": 1.92, "r²SCAN+rVV10": 1.62, "rev-vdW-DF2": 1.71, "r²SCAN+rVV10 with spin–orbit coupling": 1.35, "r²SCAN+rVV10 in the large cell": 1.57}, "below_the_conduction_band_eV": {"HSE06": -0.16, "screened hybrid": -0.02, "r²SCAN+rVV10": -0.44, "rev-vdW-DF2": -0.61, "r²SCAN+rVV10 with spin–orbit coupling": -0.49, "r²SCAN+rVV10 in the large cell": -0.39}, "notes_on_the_results": {"caution": ["In HSE06 and the screened hybrid the perfect sheet's own level for trapped electrons is deeper than this one or within 0.2 eV of it, so in this step the defect holds them little better, if at all. At the charge -1, r²SCAN+rVV10 has another shape or spin than HSE06, and rev-vdW-DF2 starts from that."]}}], "agreement_of_the_methods": "HSE06, r²SCAN+rVV10 and rev-vdW-DF2 agree on the sign of the formation energy from the elements, and span 0.52 eV, or 29% of the largest. HSE06, screened hybrid, r²SCAN+rVV10 and rev-vdW-DF2 agree on its charge at mid-gap. From the vacuum, the 4 functionals' (+1/0) levels span 0.09 eV, or 6% of HSE06's gap. From the vacuum, the 4 functionals' (0/-1) levels span 0.08 eV, or 5% of HSE06's gap. From the vacuum, the 4 functionals' (-1/-2) levels span 0.12 eV, or 8% of HSE06's gap.", "states": [{"charge": 1, "method": "HSE06", "net_spin_μB": 0, "structure": "One Co lies 0.11 Å sideways from a site of W, with 6 Te at 2.58 (×2) and 2.63 (×4) Å.", "largest_moments_μB": ["Co 1.55", "W -0.41", "W -0.41", "W 0.36", "W 0.36", "W -0.29", "W -0.29"], "Bader_charges_e": ["Co +0.27"], "one_electron_levels_in_the_gap_eV": {"HSE06": ["0.05: up, filled, 68% on W, 30% on Te", "0.84: up, empty, 65% on W, 32% on Te", "0.90: up, empty, 66% on W, 30% on Te", "1.10: up, empty, 73% on Te, 15% on Co, 11% on W", "1.16: up, empty, 77% on Te, 13% on Co, 10% on W", "0.05: down, filled, 66% on W, 29% on Te, 5% on Co", "0.84: down, empty, 66% on W, 30% on Te", "1.35: down, empty, 77% on W, 23% on Te"], "r²SCAN+rVV10 with spin–orbit coupling": ["0.24: empty", "0.34: empty", "0.40: empty", "0.58: empty", "0.81: empty"]}, "charge_correction_eV": 0.66, "nearest_atoms": ["Co 0.00 0.00 0.00", "Te 0.11 2.06 1.62", "Te 0.11 2.06 -1.62", "Te 1.84 -0.93 1.62", "Te 1.84 -0.93 -1.62", "Te -1.69 -0.97 1.69", "Te -1.69 -0.97 -1.70", "W -1.73 -3.11 0.00", "W -3.56 0.06 0.00", "W 1.93 -3.14 0.00", "W -1.75 3.25 0.00", "W 1.97 3.25 0.00", "W 3.80 0.09 0.00"], "next_states_found": [{"higher_by_eV": {"HSE06": 0.02}, "net_spin_μB": 2, "structure": "One Co lies 0.15 Å sideways from a site of W, with 6 Te at 2.59 (×4) and 2.65 (×2) Å."}, {"higher_by_eV": {"HSE06": 0.21}, "net_spin_μB": 4, "structure": "One Co lies on a site of W, with 6 Te at 2.61 (×2) and 2.63 (×4) Å."}]}, {"charge": 0, "method": "HSE06", "net_spin_μB": 3, "structure": "One Co lies 0.10 Å sideways from a site of W, with 6 Te at 2.59 (×4) and 2.65 (×2) Å.", "largest_moments_μB": ["Co 1.64", "W 0.54", "W 0.54", "W 0.34", "W 0.31", "Te -0.11", "Te -0.11"], "Bader_charges_e": ["Co +0.28"], "one_electron_levels_in_the_gap_eV": {"HSE06": ["0.04: up, filled, 67% on W, 30% on Te", "0.17: up, filled, 66% on W, 32% on Te", "0.27: up, filled, 67% on W, 31% on Te", "1.17 (×2): up, empty, 75% on Te, 15% on Co, 11% on W", "1.25: up, empty, 68% on W, 30% on Te", "0.96: down, empty, 68% on W, 27% on Te, 5% on Co", "1.16: down, empty, 62% on W, 34% on Te"], "r²SCAN+rVV10 with spin–orbit coupling": ["0.00: filled", "0.09 (×2): filled", "0.47 (×2): empty", "0.66: empty"]}, "nearest_atoms": ["Co 0.00 0.00 0.00", "Te -1.83 -1.05 1.61", "Te -1.83 -1.05 -1.61", "Te 1.67 -1.06 1.67", "Te 1.67 -1.06 -1.67", "Te -0.10 1.99 1.66", "Te -0.10 1.99 -1.66", "W 3.52 0.05 0.00", "W 1.80 3.04 0.00", "W 1.80 -3.20 0.00", "W -1.89 3.19 0.00", "W -1.99 -3.25 0.00", "W -3.82 -0.08 0.00"], "next_states_found": [{"higher_by_eV": {"HSE06": 0.04}, "net_spin_μB": 1, "structure": "One Co lies 0.08 Å sideways from a site of W, with 6 Te at 2.59 (×4) and 2.64 (×2) Å. Its moments are opposed (a broken-symmetry state), so this isn't a true gap between multiplets."}]}, {"charge": -1, "method": "HSE06", "net_spin_μB": 2, "structure": "One Co lies 0.15 Å sideways from a site of W, with 6 Te at 2.58 (×4) and 2.65 (×2) Å and 1 W at 3.45 Å.", "largest_moments_μB": ["Co 1.59", "W 0.60", "W 0.49", "W -0.24", "W 0.18", "Te -0.12", "Te -0.12"], "Bader_charges_e": ["Co +0.29"], "one_electron_levels_in_the_gap_eV": {"HSE06": ["0.18: up, filled, 66% on W, 31% on Te", "0.33: up, filled, 69% on W, 29% on Te", "0.42: up, filled, 63% on W, 33% on Te", "1.29: up, empty, 74% on Te, 15% on Co, 11% on W", "1.36 (×2): up, empty, 56% on Te, 35% on W, 8% on Co", "0.12: down, filled, 67% on W, 27% on Te, 6% on Co", "0.41: down, filled, 66% on W, 30% on Te, 5% on Co", "1.21: down, empty, 63% on W, 32% on Te"], "r²SCAN+rVV10 with spin–orbit coupling": ["0.14 (×2): filled", "0.27 (×2): filled", "0.76 (×2): empty"]}, "charge_correction_eV": 0.65, "nearest_atoms": ["Co 0.00 0.00 0.00", "Te 0.07 2.12 1.60", "Te 0.07 2.12 -1.60", "Te -1.73 -0.87 1.68", "Te -1.73 -0.87 -1.68", "Te 1.82 -0.84 1.63", "Te 1.82 -0.84 -1.63", "W -1.70 -3.01 0.00", "W 1.82 -3.05 0.00", "W -3.67 0.02 0.00", "W 1.95 3.29 0.00", "W 3.77 0.21 0.00", "W -1.73 3.42 0.00"], "next_states_found": [{"higher_by_eV": {"HSE06": 0.0}, "net_spin_μB": 0, "structure": "One Co lies 0.17 Å sideways from a site of W, with 6 Te at 2.56 (×2) and 2.62 (×4) Å. Of the host's atoms, these have drawn together: Te–Te from 3.59 to 3.17 Å. Its moments are opposed (a broken-symmetry state), so this isn't a true gap between multiplets."}, {"higher_by_eV": {"HSE06": 0.13}, "net_spin_μB": 4, "structure": "One Co lies 0.10 Å sideways from a site of W, with 6 Te at 2.60 (×4) and 2.81 (×2) Å."}]}, {"charge": -2, "method": "HSE06", "net_spin_μB": 1, "structure": "One Co lies 0.14 Å sideways from a site of W, with 6 Te at 2.57 (×2), 2.59 (×2) and 2.64 (×2) Å. Of the host's atoms, these have drawn together: Te–Te from 3.59 to 3.14 Å.", "largest_moments_μB": ["Co 1.60", "W 0.44", "W -0.44", "W -0.25", "W 0.25", "Te -0.13", "Te -0.13"], "Bader_charges_e": ["Co +0.32"], "one_electron_levels_in_the_gap_eV": {"HSE06": ["0.37: up, filled, 68% on W, 29% on Te", "0.55: up, filled, 63% on W, 33% on Te", "0.65: up, filled, 61% on W, 35% on Te", "1.43: up, empty, 72% on Te, 16% on Co, 12% on W", "1.48: up, empty, 77% on Te, 13% on Co, 11% on W", "0.30: down, filled, 62% on W, 28% on Te, 10% on Co", "0.45: down, filled, 67% on W, 28% on Te, 5% on Co", "0.49: down, filled, 64% on W, 32% on Te"], "r²SCAN+rVV10 with spin–orbit coupling": ["0.17: filled", "0.27: filled", "0.31: filled", "0.42: filled", "0.48: filled"]}, "charge_correction_eV": 2.64, "nearest_atoms": ["Co 0.00 0.00 0.00", "Te 0.05 2.11 1.57", "Te 0.05 2.11 -1.57", "Te -1.74 -0.89 1.67", "Te -1.74 -0.89 -1.67", "Te 1.81 -0.87 1.63", "Te 1.81 -0.87 -1.63", "W -1.75 -3.05 0.00", "W 1.86 -3.07 0.00", "W -3.67 0.11 0.00", "W 1.94 3.33 0.00", "W 3.76 0.18 0.00", "W -1.80 3.38 0.00"], "next_states_found": [{"higher_by_eV": {"HSE06": 0.12}, "net_spin_μB": 1, "structure": "One Co lies 0.14 Å sideways from a site of W, with 6 Te at 2.61 (×2), 2.68 (×2) and 2.71 (×2) Å. Its moments are opposed (a broken-symmetry state), so this isn't a true gap between multiplets."}, {"higher_by_eV": {"HSE06": 0.12}, "net_spin_μB": 3, "structure": "One Co lies 0.12 Å sideways from a site of W, with 6 Te at 2.61 (×2), 2.67 (×2) and 2.72 (×2) Å. Its moments are opposed (a broken-symmetry state), so this isn't a true gap between multiplets."}]}], "lowest_neutral_shapes_of_the_search": [{"method": "r²SCAN+rVV10, roughly, in the small cell", "above_the_lowest_eV": 0.0, "net_spin_μB": 1, "structure": "One Co lies 0.27 Å sideways from a site of W, with 6 Te at 2.52 (×2) and 2.62 (×4) Å and 2 W at 3.35 Å."}, {"method": "r²SCAN+rVV10, roughly, in the small cell", "above_the_lowest_eV": 0.13, "net_spin_μB": 3, "structure": "One Co lies 0.05 Å sideways from a site of W, with 6 Te at 2.58 (×4) and 2.61 (×2) Å."}], "run_times": ["r²SCAN+rVV10 single point in our DFT code (36 atoms): 15 s on 4 vCPUs (AMD EPYC).", "r²SCAN+rVV10 rough relaxations of the search, up to eight in turn, in our DFT code, 22 runs (36 atoms): 68 to 2,681 s each on 4 vCPUs (AMD EPYC 9755).", "relaxations with a learned potential, and not DFT (36 atoms): 5 s on one shared H100.", "r²SCAN+rVV10 single point in our DFT code, 7 runs (108 atoms): 69 to 416 s each on 16 vCPUs (AMD EPYC, AMD EPYC 9755).", "r²SCAN+rVV10 relaxation in our DFT code, 18 runs (108 atoms): 291 to 1,205 s each on 16 vCPUs (AMD EPYC 9755, Intel Xeon 6975P-C).", "HSE06 single point in our DFT code (108 atoms): 13 s on one H100.", "HSE06 relaxation in our DFT code, 22 runs (108 atoms): 16 to 106 s each on one H100.", "HSE06 search for a lower electronic state in our DFT code, 5 runs (108 atoms): 68 to 103 s each on one H100.", "r²SCAN+rVV10 search for a lower electronic state in our DFT code, 6 runs (108 atoms): 999 to 2,143 s each on 16 vCPUs (AMD EPYC 9755).", "screened hybrid single point in our DFT code (108 atoms): 39 s on one H200.", "screened hybrid single point with a search for a lower electronic state in our DFT code, 5 runs (108 atoms): 196 to 250 s each on one H100.", "rev-vdW-DF2 single point in our DFT code (108 atoms): 26 s on 16 vCPUs (AMD EPYC).", "rev-vdW-DF2 relaxation with a search for a lower electronic state in our DFT code, 5 runs (108 atoms): 143 to 664 s each on 16 vCPUs (AMD EPYC 9755).", "r²SCAN+rVV10 spin–orbit single point in our DFT code (108 atoms): 17 s on one H200.", "r²SCAN+rVV10 spin–orbit single point with a search for a lower electronic state in our DFT code, 5 runs (108 atoms): 35 to 105 s each on one H100.", "r²SCAN+rVV10 single point in our DFT code (243 atoms): 18 s on one H200.", "r²SCAN+rVV10 relaxation in our DFT code, 5 runs (243 atoms): 29 to 52 s each on one H100.", "r²SCAN+rVV10 search for a lower electronic state in our DFT code, in which at least one calculation stopped for want of memory, 2 runs (108 atoms): 484 to 619 s each on 16 vCPUs (AMD EPYC 9755).", "r²SCAN+rVV10 search for a lower electronic state in our DFT code, 2 runs (108 atoms): 50 to 86 s each on one H100."]}